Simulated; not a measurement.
{"material": "amorphous Si₂N₂O", "nominal_atomic_percent": {"N": 40.0, "O": 20.0, "Si": 40.0}, "how_its_cells_were_made": "The learned potential PET-MAD-S 1.6 cooled 6 melts of about 100 atoms (starting temperature 3600 to 4200 K) at 79 to 93 K/ps, with its pressure corrected to DFT's, to 45% of their starting temperature, and then to 300 K in a few ps. VASP, in r²SCAN+rVV10 without spin, then relaxed each glass's atoms and volume at 0 K. Springs kept the hot anions from pairing. So fast a quench leaves more disorder than a real glass has, and the composition may really crystallise or unmix.", "cell": "Number 6 of 6. One cell's values scatter about the glass's.", "atoms_in_the_cell": {"N": 40, "O": 20, "Si": 40}, "structure": {"method": "A learned potential's quench, last relaxed in r²SCAN+rVV10 by our DFT code.", "cubic_cell_side_angstrom": 10.505, "positions_angstrom": {"N": [[2.34, 1.61, 10.06], [1.46, 3.32, 6.35], [8.17, 1.37, 1.39], [9.64, 9.71, 8.16], [1.31, 0.67, 7.52], [10.31, 7.55, 3.87], [8.95, 4.02, 2.32], [7.78, 6.02, 4.11], [6.02, 0.46, 4.28], [7.75, 8.7, 3.5], [3.38, 2.26, 7.98], [3.52, 3.89, 2.08], [6.01, 8.47, 5.55], [4.68, 5.66, 0.18], [10.44, 0.22, 0.1], [4.29, 4.47, 6.59], [8.31, 7.74, 6.14], [5.87, 0.68, 10.14], [8.08, 9.41, 10.45], [10.11, 7.63, 10.1], [1.08, 5.44, 1.27], [0.0, 2.8, 9.05], [1.12, 4.27, 3.43], [9.48, 1.88, 6.82], [3.88, 6.84, 8.13], [3.51, 9.79, 8.91], [4.77, 3.1, 10.23], [7.27, 6.83, 9.95], [9.56, 3.99, 5.12], [10.38, 10.3, 2.85], [0.24, 2.41, 1.33], [7.53, 0.15, 6.49], [2.25, 9.04, 3.7], [4.66, 8.67, 3.44], [6.12, 6.88, 2.07], [2.35, 7.22, 9.94], [4.32, 2.29, 5.54], [7.56, 3.29, 10.13], [10.24, 9.76, 5.54], [7.08, 2.88, 5.59]], "O": [[8.65, 1.19, 4.25], [6.63, 8.86, 8.13], [8.73, 6.66, 1.62], [8.52, 4.18, 7.71], [9.42, 5.08, 10.06], [3.69, 9.83, 1.1], [5.38, 6.22, 4.48], [3.75, 10.1, 5.63], [3.47, 7.27, 5.71], [1.58, 8.54, 7.5], [5.49, 8.48, 10.36], [8.05, 1.11, 9.03], [0.65, 1.78, 4.46], [3.25, 6.43, 2.83], [2.66, 4.5, 9.34], [6.15, 6.16, 6.76], [6.29, 3.67, 1.86], [6.05, 2.66, 7.88], [3.64, 0.77, 3.26], [1.15, 8.25, 1.56]], "Si": [[4.6, 9.99, 10.26], [4.78, 6.88, 3.16], [3.26, 2.99, 9.52], [8.86, 6.54, 0.0], [7.55, 0.52, 0.01], [7.2, 8.98, 6.63], [6.82, 6.83, 5.41], [7.01, 8.45, 9.59], [3.42, 5.93, 9.54], [9.0, 3.75, 9.22], [0.67, 3.38, 4.8], [3.45, 8.66, 4.9], [7.75, 3.1, 1.36], [0.69, 1.79, 10.31], [9.74, 9.34, 9.87], [0.54, 2.25, 7.46], [5.86, 6.77, 0.43], [2.41, 5.03, 2.45], [8.69, 0.58, 7.65], [6.11, 2.44, 9.47], [8.6, 3.29, 6.35], [8.74, 4.72, 3.85], [4.82, 4.06, 1.13], [7.3, 1.19, 5.12], [0.19, 4.04, 1.94], [10.15, 0.53, 4.38], [0.49, 9.71, 7.1], [4.38, 0.85, 4.71], [7.71, 7.16, 2.77], [3.44, 9.77, 2.67], [1.03, 7.04, 0.49], [4.48, 6.2, 6.64], [2.68, 0.78, 8.52], [6.24, 9.27, 4.07], [5.55, 3.2, 6.4], [3.16, 3.15, 6.54], [9.3, 8.34, 4.89], [2.8, 8.17, 8.55], [9.88, 0.87, 1.63], [0.69, 8.69, 3.05]]}}, "density": {"method": "The volume that VASP's r²SCAN+rVV10 gave after the learned potential's quench.", "known_error": "It was 4% from the measured density (root mean square) in 45 oxide glasses and dense films.", "g_per_cm3": 2.87}, "thermal_conductivity": {"method": "Calculated by the harmonic theory of Allen and Feldman, in r²SCAN+rVV10 without spin, by our plane-wave PAW DFT code. That relaxed the cell's atoms again at its volume, to 0.003 eV/Å, and found its force constants by perturbation theory, at 500 eV and Γ. They were interpolated to 4×4×4 wavevectors, with the long-ranged forces of the Born charges. A mode's diffusivity sums its couplings to the others by the heat flux, and we gave that sum's delta function a Gaussian's standard deviation of 1.8 meV, which is four spacings of the lower half of the modes. The modes have Bose–Einstein statistics, and the structure is frozen at every temperature. Anharmonicity, the long free paths of sound waves, any electrons' heat and a film's interfaces are left out.", "known_error": "It usually reads low, and it failed its check on films. For about 55 bulk oxide glasses at room temperature, it gave a median 0.8 of the measured value, and 0.65 to 1.1 for eight in ten. About a quarter of those were measured as diffusivities, which we multiplied by our own heat capacities. For 19 oxide and nitride films the median was 0.8 too, but that range was 0.5 to 1.6, and it predicted the changes between one laboratory's films no better than assuming none. In–Zn and In–Ga–Zn oxides read 0.45 to 0.75, and no oxide of Hf or Zr could be checked. Other temperatures are nearly unchecked, and the cold values can be much lower still, as Si₃N₄'s was at 100 K.", "cautions": ["Some of these results are doubtful; see the notes after them."], "at_300_k_w_per_m_k": 1.2, "along_x_y_and_z_at_300_k_w_per_m_k": [1.31, 1.14, 1.15], "by_temperature_w_per_m_k": {"100 K": 0.441, "150 K": 0.71, "200 K": 0.919, "250 K": 1.08, "300 K": 1.2, "400 K": 1.37, "500 K": 1.47, "600 K": 1.54}, "notes_on_the_results": {"cautions": ["In this cell, halving or doubling the Gaussian changes the value at 100 K by 13%."]}}, "dielectric_response": {"method": "Perturbation theory in r²SCAN+rVV10 by our DFT code, on a shifted 2×2×2 mesh, with the ions' part from the harmonic modes at Γ. One soft mode can dominate that part in a cell.", "known_error": "These weren't themselves checked against measurements. In 356 oxide cells both constants were a median 2% above those of a method in VASP, whose static constant erred by about 25% against measured oxides. That one was 1.6 to 1.8 times too high for five of nine films with much La or Zr, and only 0.4 to 0.6 of the four highest measured constants, those of Nb₂O₅, SrTa₂O₆, LaLuO₃ and a bismuth borate.", "electronic_dielectric_constant": 3.47, "static_dielectric_constant": 7.15, "mean_born_charges_e": {"N": -2.27, "O": -1.95, "Si": 3.25}}, "run_times": ["r²SCAN+rVV10 relaxation, perturbation theory with a field and Allen–Feldman sums in our DFT code (100 atoms): 319 s on 16 vCPUs (AMD EPYC)."]}